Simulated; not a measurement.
{"material": "amorphous Ta₀.₆Ga₀.₄O₂.₁ on GaN", "family": "amorphous insulators on GaN and silicon carbide", "design": {"channel": "GaN", "host": "Ta", "guest": "Ga", "share": 0.4, "nitrogen": 0}, "what": "one periodic stack of amorphous Ta₀.₆Ga₀.₄O₂.₁ and GaN(0001), with two interfaces", "formula": "Ga134Ta22H18N120O85", "method": "Quenched from the melt with the learned potential PET-MAD, and partly relaxed in r²SCAN with the channel's inner planes held. The barriers use this stack's line-up, HSE06 edges for the channel, and dielectric-dependent PBE0 edges for the vibrating glass. The channel is two mirrored halves, whose backs are capped with hydrogen and face each other across a gap.", "check_against_measurements": {"summary": "Barriers for holes were compared with 18 photoemission values from three groups, mostly of simple oxides on GaN. A change of insulator within one group's values was 0.63 eV off, against 1.03 eV for predicting no change, but among the metal oxides alone it was hardly better than predicting no change. Barriers for electrons failed the same check (1.6 eV off, no better than no change), and oxynitrides, the interface's own dipole and the other properties are unchecked.", "properties": {"barrier for holes": {"bar": "missed, with an error in a change of 0.63 eV, where 0.5 was allowed and predicting no change gives 1.03", "least_change_taken_as_resolved": "0.65 eV"}}, "failed": {"barrier for electrons": "an error in a change of 1.63 eV, against a bar of 0.50 and 1.60 for predicting no change"}}, "known_limit": "Against 12 measured cases on GaN and SiC, ten of this method's conduction edges were within about 0.8 eV, as often high as low. MgO's was about 3 eV too low, and that of an oxide of Al and Ti 1.5 eV too high. So a change in the barrier for electrons between insulators was no better than predicting none.", "caveats": ["By our own rule, a cell is partly crystallised if its cations' strongest Bragg peak is over half a perfect crystal's. Glassy ones have 0.15 to 0.4 of it, and some lie between.", "The hybrid's gaps of these glasses can miss those of real films by about 2 eV either way. Silica's is 9.9 eV against a measured 8.9 (Afanas'ev and Stesmans, 2000), and MgO's barriers on GaN are 2.3 eV for holes and 0.1 for electrons, against a measured 1.2 and 2.8 (Supardan and colleagues, 2019)."], "against_photoemission": "This very pair wasn't compared. In the check's Ta₂O₅ on GaN, the insulator's conduction edge over the channel's valence edge is 0.78 eV above one group's measured value, and the barrier for holes is 0.44 eV above one group's measured value. This design may miss by another amount.", "quench_ps": 14.1, "partly_crystallised": false, "strongest_bragg_peak_of_the_cations": 0.25, "barriers_ev": {"electrons": 1.421, "holes": 1.481}, "r2scan_gap_at_one_k_point_ev": 2.198, "largest_force_left_ev_angstrom": 0.164, "structure_from_learned_potential": {"lattice_angstrom": [[9.567, 5.524, 0.0], [-9.567, 5.524, 0.0], [0.0, 0.0, 46.764]], "sites_fractional": [["Ga", 0.0016, 0.5042, 0.6003], ["Ga", 0.171, 0.8433, 0.6001], ["Ga", 0.0022, 0.0016, 0.6016], ["Ga", 0.1687, 0.3327, 0.5986], ["Ga", 0.3311, 0.6582, 0.6027], ["Ga", 0.3377, 0.173, 0.5999], ["Ga", 0.5105, 0.5065, 0.6016], ["Ga", 0.6684, 0.8412, 0.5999], ["Ga", 0.5005, 0.9993, 0.5987], ["Ga", 0.6664, 0.3337, 0.5975], ["Ga", 0.8376, 0.6723, 0.5977], ["Ga", 0.8365, 0.1695, 0.598], ["N", 0.1696, 0.6712, 0.5884], ["N", 0.3385, 0.0068, 0.5853], ["N", 0.169, 0.166, 0.5861], ["N", 0.3393, 0.4988, 0.5866], ["N", 0.4941, 0.8281, 0.587], ["N", 0.5031, 0.3384, 0.5858], ["N", 0.6699, 0.6751, 0.5862], ["N", 0.8361, 0.0036, 0.5859], ["N", 0.6681, 0.1658, 0.5856], ["N", 0.8349, 0.502, 0.5857], ["N", 0.0047, 0.8387, 0.5856], ["N", 0.003, 0.3386, 0.5857], ["Ga", 0.1677, 0.6677, 0.5455], ["Ga", 0.3339, 0.0012, 0.5443], ["Ga", 0.1668, 0.1659, 0.5447], ["Ga", 0.3348, 0.5002, 0.5449], ["Ga", 0.4986, 0.8318, 0.545], ["Ga", 0.4996, 0.3341, 0.5444], ["Ga", 0.6663, 0.6675, 0.5446], ["Ga", 0.834, 0.0, 0.5444], ["Ga", 0.6666, 0.166, 0.5439], ["Ga", 0.834, 0.5003, 0.5441], ["Ga", 0.0013, 0.835, 0.5444], ["Ga", 0.0005, 0.3343, 0.5442], ["N", 0.0, 0.5, 0.5308], ["N", 0.1667, 0.8333, 0.5308], ["N", 0.0, 0.0, 0.5308], ["N", 0.1667, 0.3333, 0.5308], ["N", 0.3333, 0.6667, 0.5308], ["N", 0.3333, 0.1667, 0.5308], ["N", 0.5, 0.5, 0.5308], ["N", 0.6667, 0.8333, 0.5308], ["N", 0.5, 0.0, 0.5308], ["N", 0.6667, 0.3333, 0.5308], ["N", 0.8333, 0.6667, 0.5308], ["N", 0.8333, 0.1667, 0.5308], ["Ga", 0.0, 0.5, 0.4889], ["Ga", 0.1667, 0.8333, 0.4889], ["Ga", 0.0, 0.0, 0.4889], ["Ga", 0.1667, 0.3333, 0.4889], ["Ga", 0.3333, 0.6667, 0.4889], ["Ga", 0.3333, 0.1667, 0.4889], ["Ga", 0.5, 0.5, 0.4889], ["Ga", 0.6667, 0.8333, 0.4889], ["Ga", 0.5, 0.0, 0.4889], ["Ga", 0.6667, 0.3333, 0.4889], ["Ga", 0.8333, 0.6667, 0.4889], ["Ga", 0.8333, 0.1667, 0.4889], ["N", 0.1667, 0.6667, 0.4752], ["N", 0.3333, 1.0, 0.4752], ["N", 0.1667, 0.1667, 0.4752], ["N", 0.3333, 0.5, 0.4752], ["N", 0.5, 0.8333, 0.4752], ["N", 0.5, 0.3333, 0.4752], ["N", 0.6667, 0.6667, 0.4752], ["N", 0.8333, 1.0, 0.4752], ["N", 0.6667, 0.1667, 0.4752], ["N", 0.8333, 0.5, 0.4752], ["N", 0.0, 0.8333, 0.4752], ["N", 1.0, 0.3333, 0.4752], ["Ga", 0.1667, 0.6667, 0.4334], ["Ga", 0.3333, 1.0, 0.4334], ["Ga", 0.1667, 0.1667, 0.4334], ["Ga", 0.3333, 0.5, 0.4334], ["Ga", 0.5, 0.8333, 0.4334], ["Ga", 0.5, 0.3333, 0.4334], ["Ga", 0.6667, 0.6667, 0.4334], ["Ga", 0.8333, 1.0, 0.4334], ["Ga", 0.6667, 0.1667, 0.4334], ["Ga", 0.8333, 0.5, 0.4334], ["Ga", 0.0, 0.8333, 0.4334], ["Ga", 1.0, 0.3333, 0.4334], ["N", 0.0, 0.5, 0.4197], ["N", 0.1667, 0.8333, 0.4197], ["N", 0.0, 0.0, 0.4197], ["N", 0.1667, 0.3333, 0.4197], ["N", 0.3333, 0.6667, 0.4197], ["N", 0.3333, 0.1667, 0.4197], ["N", 0.5, 0.5, 0.4197], ["N", 0.6667, 0.8333, 0.4197], ["N", 0.5, 0.0, 0.4197], ["N", 0.6667, 0.3333, 0.4197], ["N", 0.8333, 0.6667, 0.4197], ["N", 0.8333, 0.1667, 0.4197], ["Ga", 0.0, 0.5, 0.3778], ["Ga", 0.1667, 0.8333, 0.3778], ["Ga", 0.0, 0.0, 0.3778], ["Ga", 0.1667, 0.3333, 0.3778], ["Ga", 0.3333, 0.6667, 0.3778], ["Ga", 0.3333, 0.1667, 0.3778], ["Ga", 0.5, 0.5, 0.3778], ["Ga", 0.6667, 0.8333, 0.3778], ["Ga", 0.5, 0.0, 0.3778], ["Ga", 0.6667, 0.3333, 0.3778], ["Ga", 0.8333, 0.6667, 0.3778], ["Ga", 0.8333, 0.1667, 0.3778], ["N", 0.1667, 0.6667, 0.3641], ["N", 0.3333, 1.0, 0.3641], ["N", 0.1667, 0.1667, 0.3641], ["N", 0.3333, 0.5, 0.3641], ["N", 0.5, 0.8333, 0.3641], ["N", 0.5, 0.3333, 0.3641], ["N", 0.6667, 0.6667, 0.3641], ["N", 0.8333, 1.0, 0.3641], ["N", 0.6667, 0.1667, 0.3641], ["N", 0.8333, 0.5, 0.3641], ["N", 0.0, 0.8333, 0.3641], ["N", 1.0, 0.3333, 0.3641], ["H", 0.3333, 1.0, 0.3423], ["H", 0.1667, 0.1667, 0.3423], ["H", 0.3333, 0.5, 0.3423], ["H", 0.5, 0.8333, 0.3423], ["H", 0.6667, 0.6667, 0.3423], ["H", 0.6667, 0.1667, 0.3423], ["H", 0.8333, 0.5, 0.3423], ["H", 0.0, 0.8333, 0.3423], ["H", 1.0, 0.3333, 0.3423], ["Ga", 0.0042, 0.502, 0.0013], ["Ga", 0.1692, 0.8372, 0.9957], ["Ga", 0.0056, 0.006, 0.9997], ["Ga", 0.1704, 0.34, 0.0025], ["Ga", 0.3401, 0.6676, 0.9998], ["Ga", 0.3405, 0.1795, 0.9989], ["Ga", 0.5073, 0.5038, 0.001], ["Ga", 0.6728, 0.8376, 0.0036], ["Ga", 0.5016, 0.0015, 0.0024], ["Ga", 0.6723, 0.3336, 0.0008], ["Ga", 0.8354, 0.665, 0.9962], ["Ga", 0.8397, 0.1691, 0.0022], ["N", 0.1728, 0.6725, 0.0119], ["N", 0.3324, 0.0054, 0.0121], ["N", 0.1719, 0.1726, 0.0136], ["N", 0.3411, 0.5047, 0.0147], ["N", 0.5023, 0.8355, 0.0148], ["N", 0.5089, 0.3382, 0.0143], ["N", 0.6753, 0.6694, 0.014], ["N", 0.8409, 0.0039, 0.0148], ["N", 0.6696, 0.1663, 0.0146], ["N", 0.8362, 0.5026, 0.0135], ["N", 0.0027, 0.8343, 0.0108], ["N", 0.0038, 0.3373, 0.0157], ["Ga", 0.1679, 0.6682, 0.0546], ["Ga", 0.3318, 0.0005, 0.0547], ["Ga", 0.1676, 0.1674, 0.0555], ["Ga", 0.3348, 0.5012, 0.056], ["Ga", 0.4998, 0.8332, 0.0562], ["Ga", 0.5011, 0.3338, 0.0557], ["Ga", 0.6685, 0.6662, 0.0555], ["Ga", 0.8351, 0.0009, 0.0562], ["Ga", 0.6671, 0.1669, 0.0561], ["Ga", 0.8334, 0.5009, 0.0552], ["Ga", 0.0001, 0.8325, 0.054], ["Ga", 0.0005, 0.3341, 0.0565], ["N", 0.0, 0.5, 0.0692], ["N", 0.1667, 0.8333, 0.0692], ["N", 0.0, 0.0, 0.0692], ["N", 0.1667, 0.3333, 0.0692], ["N", 0.3333, 0.6667, 0.0692], ["N", 0.3333, 0.1667, 0.0692], ["N", 0.5, 0.5, 0.0692], ["N", 0.6667, 0.8333, 0.0692], ["N", 0.5, 0.0, 0.0692], ["N", 0.6667, 0.3333, 0.0692], ["N", 0.8333, 0.6667, 0.0692], ["N", 0.8333, 0.1667, 0.0692], ["Ga", 0.0, 0.5, 0.1111], ["Ga", 0.1667, 0.8333, 0.1111], ["Ga", 0.0, 0.0, 0.1111], ["Ga", 0.1667, 0.3333, 0.1111], ["Ga", 0.3333, 0.6667, 0.1111], ["Ga", 0.3333, 0.1667, 0.1111], ["Ga", 0.5, 0.5, 0.1111], ["Ga", 0.6667, 0.8333, 0.1111], ["Ga", 0.5, 0.0, 0.1111], ["Ga", 0.6667, 0.3333, 0.1111], ["Ga", 0.8333, 0.6667, 0.1111], ["Ga", 0.8333, 0.1667, 0.1111], ["N", 0.1667, 0.6667, 0.1248], ["N", 0.3333, 1.0, 0.1248], ["N", 0.1667, 0.1667, 0.1248], ["N", 0.3333, 0.5, 0.1248], ["N", 0.5, 0.8333, 0.1248], ["N", 0.5, 0.3333, 0.1248], ["N", 0.6667, 0.6667, 0.1248], ["N", 0.8333, 1.0, 0.1248], ["N", 0.6667, 0.1667, 0.1248], ["N", 0.8333, 0.5, 0.1248], ["N", 0.0, 0.8333, 0.1248], ["N", 1.0, 0.3333, 0.1248], ["Ga", 0.1667, 0.6667, 0.1666], ["Ga", 0.3333, 1.0, 0.1666], ["Ga", 0.1667, 0.1667, 0.1666], ["Ga", 0.3333, 0.5, 0.1666], ["Ga", 0.5, 0.8333, 0.1666], ["Ga", 0.5, 0.3333, 0.1666], ["Ga", 0.6667, 0.6667, 0.1666], ["Ga", 0.8333, 1.0, 0.1666], ["Ga", 0.6667, 0.1667, 0.1666], ["Ga", 0.8333, 0.5, 0.1666], ["Ga", 0.0, 0.8333, 0.1666], ["Ga", 1.0, 0.3333, 0.1666], ["N", 0.0, 0.5, 0.1803], ["N", 0.1667, 0.8333, 0.1803], ["N", 0.0, 0.0, 0.1803], ["N", 0.1667, 0.3333, 0.1803], ["N", 0.3333, 0.6667, 0.1803], ["N", 0.3333, 0.1667, 0.1803], ["N", 0.5, 0.5, 0.1803], ["N", 0.6667, 0.8333, 0.1803], ["N", 0.5, 0.0, 0.1803], ["N", 0.6667, 0.3333, 0.1803], ["N", 0.8333, 0.6667, 0.1803], ["N", 0.8333, 0.1667, 0.1803], ["Ga", 0.0, 0.5, 0.2222], ["Ga", 0.1667, 0.8333, 0.2222], ["Ga", 0.0, 0.0, 0.2222], ["Ga", 0.1667, 0.3333, 0.2222], ["Ga", 0.3333, 0.6667, 0.2222], ["Ga", 0.3333, 0.1667, 0.2222], ["Ga", 0.5, 0.5, 0.2222], ["Ga", 0.6667, 0.8333, 0.2222], ["Ga", 0.5, 0.0, 0.2222], ["Ga", 0.6667, 0.3333, 0.2222], ["Ga", 0.8333, 0.6667, 0.2222], ["Ga", 0.8333, 0.1667, 0.2222], ["N", 0.1667, 0.6667, 0.2358], ["N", 0.3333, 1.0, 0.2358], ["N", 0.1667, 0.1667, 0.2358], ["N", 0.3333, 0.5, 0.2358], ["N", 0.5, 0.8333, 0.2358], ["N", 0.5, 0.3333, 0.2358], ["N", 0.6667, 0.6667, 0.2358], ["N", 0.8333, 1.0, 0.2358], ["N", 0.6667, 0.1667, 0.2358], ["N", 0.8333, 0.5, 0.2358], ["N", 0.0, 0.8333, 0.2358], ["N", 1.0, 0.3333, 0.2358], ["H", 0.3333, 1.0, 0.2577], ["H", 0.1667, 0.1667, 0.2577], ["H", 0.3333, 0.5, 0.2577], ["H", 0.5, 0.8333, 0.2577], ["H", 0.6667, 0.6667, 0.2577], ["H", 0.6667, 0.1667, 0.2577], ["H", 0.8333, 0.5, 0.2577], ["H", 0.0, 0.8333, 0.2577], ["H", 1.0, 0.3333, 0.2577], ["O", 0.8493, 0.6876, 0.6361], ["O", 0.489, 0.0016, 0.6384], ["O", 0.8392, 0.6408, 0.9567], ["O", 0.6673, 0.7485, 0.6852], ["O", 0.6769, 0.8347, 0.9647], ["O", 0.8348, 0.8304, 0.7462], ["Ga", 0.8914, 0.2008, 0.7125], ["O", 0.8846, 0.0587, 0.9104], ["O", 0.4397, 0.9154, 0.8002], ["O", 0.0367, 0.0423, 0.961], ["Ga", 0.0213, 0.5168, 0.8906], ["O", 0.4969, 0.6418, 0.8716], ["Ta", 0.8251, 0.6267, 0.9163], ["O", 0.4501, 0.7758, 0.6875], ["O", 0.7804, 0.636, 0.8731], ["Ta", 0.4654, 0.8214, 0.8295], ["Ga", 0.7623, 0.4466, 0.7582], ["O", 0.9836, 0.0039, 0.6398], ["Ga", 0.3657, 0.1367, 0.8798], ["Ta", 0.7087, 0.0172, 0.8907], ["Ta", 0.8573, 0.3279, 0.9411], ["O", 0.3024, 0.9031, 0.6906], ["O", 0.1904, 0.0282, 0.8986], ["O", 0.4665, 0.1873, 0.6877], ["O", 0.9557, 0.6197, 0.8138], ["O", 0.1981, 0.5494, 0.6975], ["O", 0.368, 0.193, 0.6398], ["O", 0.3617, 0.4046, 0.6799], ["O", 0.7409, 0.3849, 0.849], ["Ta", 0.2863, 0.7383, 0.7091], ["O", 0.6296, 0.4589, 0.9209], ["O", 0.1908, 0.8376, 0.9552], ["O", 0.9779, 0.4869, 0.6405], ["O", 0.3967, 0.3222, 0.8836], ["O", 0.6564, 0.8845, 0.6377], ["O", 0.3209, 0.8573, 0.9061], ["Ta", 0.192, 0.4173, 0.9269], ["Ga", 0.5547, 0.1452, 0.9398], ["Ga", 0.3357, 0.8929, 0.7687], ["O", 0.6008, 0.0428, 0.6934], ["O", 0.1841, 0.2467, 0.9185], ["O", 0.4607, 0.1202, 0.851], ["Ga", 0.9774, 0.1392, 0.6584], ["O", 0.6812, 0.3014, 0.9611], ["Ta", 0.6868, 0.7246, 0.855], ["O", 0.4871, 0.9926, 0.9624], ["O", 0.0431, 0.9899, 0.7932], ["O", 0.8177, 0.0244, 0.784], ["Ta", 0.4453, 0.3575, 0.9279], ["Ta", 0.1317, 0.452, 0.825], ["O", 0.6699, 0.3163, 0.6371], ["Ga", 0.1492, 0.8512, 0.9128], ["O", 0.1112, 0.7234, 0.7231], ["Ta", 0.6375, 0.9008, 0.6763], ["O", 0.8992, 0.6341, 0.7567], ["O", 0.5796, 0.5214, 0.836], ["Ga", 0.0374, 0.6004, 0.7787], ["O", 0.6833, 0.4433, 0.7926], ["Ga", 0.644, 0.1974, 0.8426], ["O", 0.8626, 0.1912, 0.9637], ["O", 0.8432, 0.4511, 0.9106], ["Ta", 0.3589, 0.022, 0.659], ["Ta", 0.5701, 0.1576, 0.7207], ["O", 0.6973, 0.1823, 0.8053], ["Ga", 0.3516, 0.8314, 0.9441], ["Ta", 0.2294, 0.446, 0.6679], ["Ta", 0.7552, 0.526, 0.8267], ["O", 0.6722, 0.463, 0.6818], ["Ta", 0.8329, 0.2023, 0.7804], ["O", 0.3011, 0.6822, 0.8466], ["O", 0.8189, 0.3105, 0.6959], ["O", 0.9806, 0.1821, 0.7446], ["O", 0.1782, 0.5768, 0.7943], ["O", 0.391, 0.5044, 0.9189], ["O", 0.7587, 0.1483, 0.8632], ["O", 0.1797, 0.4007, 0.9654], ["O", 0.1406, 0.3069, 0.6373], ["O", 0.3752, 0.2479, 0.9619], ["O", 0.5611, 0.5145, 0.6396], ["Ga", 0.4871, 0.3492, 0.6657], ["O", 0.0479, 0.284, 0.6851], ["O", 0.3533, 0.7661, 0.7458], ["O", 0.9068, 0.41, 0.7675], ["O", 0.7349, 0.1616, 0.7424], ["O", 0.215, 0.5787, 0.9031], ["O", 0.2662, 0.4077, 0.8365], ["O", 0.4291, 0.0483, 0.7458], ["O", 0.6292, 0.3384, 0.7341], ["O", 0.4521, 0.1821, 0.916], ["O", 0.8969, 0.7312, 0.6929], ["O", 0.9792, 0.4812, 0.9624], ["O", 0.6928, 0.1416, 0.9184], ["O", 0.8284, 0.7482, 0.8243], ["Ta", 0.9804, 0.7846, 0.7282], ["Ta", 0.0358, 0.0419, 0.9221], ["O", 0.5344, 0.8287, 0.9136], ["O", 0.201, 0.9047, 0.6375], ["O", 0.088, 0.9787, 0.7348], ["O", 0.002, 0.3478, 0.9131], ["O", 0.6973, 0.7091, 0.9162], ["Ta", 0.0306, 0.8314, 0.8129], ["Ga", 0.4192, 0.4555, 0.8579], ["Ga", 0.3756, 0.7337, 0.8864], ["O", 0.0208, 0.6801, 0.8992], ["O", 0.8431, 0.1897, 0.639], ["O", 0.5192, 0.5298, 0.9619], ["O", 0.5962, 0.7707, 0.8212], ["O", 0.5311, 0.9161, 0.8643], ["O", 0.3026, 0.5899, 0.64], ["Ta", 0.561, 0.7003, 0.9395], ["O", 0.1343, 0.8999, 0.843], ["O", 0.9979, 0.2927, 0.8056], ["O", 0.3725, 0.6901, 0.9597], ["O", 0.768, 0.9017, 0.8696], ["Ta", 0.824, 0.3352, 0.6566], ["Ta", 0.735, 0.6403, 0.6676], ["Ta", 0.9534, 0.0068, 0.7602], ["O", 0.1493, 0.8106, 0.7814], ["O", 0.0289, 0.4631, 0.8548], ["O", 0.9638, 0.847, 0.9188], ["O", 0.8324, 0.0399, 0.6887]]}, "structure_after_r2scan": {"lattice_angstrom": [[9.567, 5.524, 0.0], [-9.567, 5.524, 0.0], [0.0, 0.0, 46.764]], "sites_fractional": [["Ga", 0.9999, 0.5004, 0.6004], ["Ga", 0.1731, 0.8402, 0.6011], ["Ga", 0.9982, 0.9982, 0.6024], ["Ga", 0.1624, 0.3269, 0.5984], ["Ga", 0.3271, 0.654, 0.6019], ["Ga", 0.3363, 0.1663, 0.601], ["Ga", 0.5004, 0.5002, 0.5996], ["Ga", 0.6644, 0.8317, 0.5998], ["Ga", 0.501, 0.9973, 0.5998], ["Ga", 0.6656, 0.3336, 0.5984], ["Ga", 0.8314, 0.6681, 0.6004], ["Ga", 0.8315, 0.1665, 0.5963], ["N", 0.1668, 0.6677, 0.5881], ["N", 0.3387, 0.0033, 0.5857], ["N", 0.1671, 0.1613, 0.5868], ["N", 0.3308, 0.4934, 0.5857], ["N", 0.493, 0.8256, 0.5873], ["N", 0.5002, 0.3335, 0.5861], ["N", 0.6655, 0.6676, 0.5855], ["N", 0.8314, 0.9984, 0.5861], ["N", 0.6639, 0.1655, 0.5852], ["N", 0.8343, 0.5019, 0.5866], ["N", 0.0021, 0.8338, 0.5877], ["N", 0.999, 0.3352, 0.5851], ["Ga", 0.1671, 0.6672, 0.5454], ["Ga", 0.3342, 0.0009, 0.5446], ["Ga", 0.1668, 0.1653, 0.545], ["Ga", 0.3334, 0.4995, 0.5444], ["Ga", 0.4986, 0.8318, 0.5451], ["Ga", 0.4994, 0.3331, 0.5445], ["Ga", 0.6665, 0.6668, 0.5444], ["Ga", 0.8334, 0.999, 0.5444], ["Ga", 0.6655, 0.1662, 0.5439], ["Ga", 0.8339, 0.5008, 0.5447], ["Ga", 0.0006, 0.8338, 0.5455], ["Ga", 0.0004, 0.3344, 0.5439], ["N", 0.0, 0.5, 0.5308], ["N", 0.1667, 0.8333, 0.5308], ["N", 0.0, 0.0, 0.5308], ["N", 0.1667, 0.3333, 0.5308], ["N", 0.3333, 0.6667, 0.5308], ["N", 0.3333, 0.1667, 0.5308], ["N", 0.5, 0.5, 0.5308], ["N", 0.6667, 0.8333, 0.5308], ["N", 0.5, 0.0, 0.5308], ["N", 0.6667, 0.3333, 0.5308], ["N", 0.8333, 0.6667, 0.5308], ["N", 0.8333, 0.1667, 0.5308], ["Ga", 0.0, 0.5, 0.4889], ["Ga", 0.1667, 0.8333, 0.4889], ["Ga", 0.0, 0.0, 0.4889], ["Ga", 0.1667, 0.3333, 0.4889], ["Ga", 0.3333, 0.6667, 0.4889], ["Ga", 0.3333, 0.1667, 0.4889], ["Ga", 0.5, 0.5, 0.4889], ["Ga", 0.6667, 0.8333, 0.4889], ["Ga", 0.5, 0.0, 0.4889], ["Ga", 0.6667, 0.3333, 0.4889], ["Ga", 0.8333, 0.6667, 0.4889], ["Ga", 0.8333, 0.1667, 0.4889], ["N", 0.1667, 0.6667, 0.4752], ["N", 0.3333, 1.0, 0.4752], ["N", 0.1667, 0.1667, 0.4752], ["N", 0.3333, 0.5, 0.4752], ["N", 0.5, 0.8333, 0.4752], ["N", 0.5, 0.3333, 0.4752], ["N", 0.6667, 0.6667, 0.4752], ["N", 0.8333, 1.0, 0.4752], ["N", 0.6667, 0.1667, 0.4752], ["N", 0.8333, 0.5, 0.4752], ["N", 0.0, 0.8333, 0.4752], ["N", 1.0, 0.3333, 0.4752], ["Ga", 0.1667, 0.6667, 0.4334], ["Ga", 0.3333, 1.0, 0.4334], ["Ga", 0.1667, 0.1667, 0.4334], ["Ga", 0.3333, 0.5, 0.4334], ["Ga", 0.5, 0.8333, 0.4334], ["Ga", 0.5, 0.3333, 0.4334], ["Ga", 0.6667, 0.6667, 0.4334], ["Ga", 0.8333, 1.0, 0.4334], ["Ga", 0.6667, 0.1667, 0.4334], ["Ga", 0.8333, 0.5, 0.4334], ["Ga", 0.0, 0.8333, 0.4334], ["Ga", 1.0, 0.3333, 0.4334], ["N", 0.0, 0.5, 0.4197], ["N", 0.1667, 0.8333, 0.4197], ["N", 0.0, 0.0, 0.4197], ["N", 0.1667, 0.3333, 0.4197], ["N", 0.3333, 0.6667, 0.4197], ["N", 0.3333, 0.1667, 0.4197], ["N", 0.5, 0.5, 0.4197], ["N", 0.6667, 0.8333, 0.4197], ["N", 0.5, 0.0, 0.4197], ["N", 0.6667, 0.3333, 0.4197], ["N", 0.8333, 0.6667, 0.4197], ["N", 0.8333, 0.1667, 0.4197], ["Ga", 0.0, 0.5, 0.3778], ["Ga", 0.1667, 0.8333, 0.3778], ["Ga", 0.0, 0.0, 0.3778], ["Ga", 0.1667, 0.3333, 0.3778], ["Ga", 0.3333, 0.6667, 0.3778], ["Ga", 0.3333, 0.1667, 0.3778], ["Ga", 0.5, 0.5, 0.3778], ["Ga", 0.6667, 0.8333, 0.3778], ["Ga", 0.5, 0.0, 0.3778], ["Ga", 0.6667, 0.3333, 0.3778], ["Ga", 0.8333, 0.6667, 0.3778], ["Ga", 0.8333, 0.1667, 0.3778], ["N", 0.1667, 0.6667, 0.3641], ["N", 0.3333, 1.0, 0.3641], ["N", 0.1667, 0.1667, 0.3641], ["N", 0.3333, 0.5, 0.3641], ["N", 0.5, 0.8333, 0.3641], ["N", 0.5, 0.3333, 0.3641], ["N", 0.6667, 0.6667, 0.3641], ["N", 0.8333, 1.0, 0.3641], ["N", 0.6667, 0.1667, 0.3641], ["N", 0.8333, 0.5, 0.3641], ["N", 0.0, 0.8333, 0.3641], ["N", 1.0, 0.3333, 0.3641], ["H", 0.3333, 1.0, 0.3423], ["H", 0.1667, 0.1667, 0.3423], ["H", 0.3333, 0.5, 0.3423], ["H", 0.5, 0.8333, 0.3423], ["H", 0.6667, 0.6667, 0.3423], ["H", 0.6667, 0.1667, 0.3423], ["H", 0.8333, 0.5, 0.3423], ["H", 0.0, 0.8333, 0.3423], ["H", 1.0, 0.3333, 0.3423], ["Ga", 0.9993, 0.4985, 0.0008], ["Ga", 0.1648, 0.8349, 0.996], ["Ga", 0.0016, 0.0033, 0.9996], ["Ga", 0.167, 0.3381, 0.0023], ["Ga", 0.3353, 0.6654, 0.9999], ["Ga", 0.3366, 0.1763, 0.9988], ["Ga", 0.5031, 0.502, 0.001], ["Ga", 0.6687, 0.835, 0.0033], ["Ga", 0.4977, 0.999, 0.0019], ["Ga", 0.6675, 0.3309, 0.0006], ["Ga", 0.8311, 0.662, 0.996], ["Ga", 0.8359, 0.1669, 0.0022], ["N", 0.168, 0.6695, 0.0119], ["N", 0.329, 0.0031, 0.0123], ["N", 0.1686, 0.1703, 0.0134], ["N", 0.337, 0.5029, 0.0147], ["N", 0.4987, 0.8334, 0.0147], ["N", 0.5046, 0.3362, 0.014], ["N", 0.6719, 0.6674, 0.0139], ["N", 0.8369, 0.0012, 0.0146], ["N", 0.6656, 0.1639, 0.0145], ["N", 0.8322, 0.5, 0.0133], ["N", 0.9985, 0.8318, 0.0109], ["N", 0.0004, 0.335, 0.0156], ["Ga", 0.1671, 0.6677, 0.0546], ["Ga", 0.3315, 0.0002, 0.0547], ["Ga", 0.1672, 0.1671, 0.0553], ["Ga", 0.3342, 0.501, 0.056], ["Ga", 0.4993, 0.8331, 0.0561], ["Ga", 0.5006, 0.3336, 0.0556], ["Ga", 0.6683, 0.6661, 0.0554], ["Ga", 0.8345, 0.0005, 0.056], ["Ga", 0.6665, 0.1665, 0.056], ["Ga", 0.8328, 0.5006, 0.0551], ["Ga", 0.9994, 0.8321, 0.054], ["Ga", 0.0001, 0.334, 0.0564], ["N", 0.0, 0.5, 0.0692], ["N", 0.1667, 0.8333, 0.0692], ["N", 0.0, 0.0, 0.0692], ["N", 0.1667, 0.3333, 0.0692], ["N", 0.3333, 0.6667, 0.0692], ["N", 0.3333, 0.1667, 0.0692], ["N", 0.5, 0.5, 0.0692], ["N", 0.6667, 0.8333, 0.0692], ["N", 0.5, 0.0, 0.0692], ["N", 0.6667, 0.3333, 0.0692], ["N", 0.8333, 0.6667, 0.0692], ["N", 0.8333, 0.1667, 0.0692], ["Ga", 0.0, 0.5, 0.1111], ["Ga", 0.1667, 0.8333, 0.1111], ["Ga", 0.0, 0.0, 0.1111], ["Ga", 0.1667, 0.3333, 0.1111], ["Ga", 0.3333, 0.6667, 0.1111], ["Ga", 0.3333, 0.1667, 0.1111], ["Ga", 0.5, 0.5, 0.1111], ["Ga", 0.6667, 0.8333, 0.1111], ["Ga", 0.5, 0.0, 0.1111], ["Ga", 0.6667, 0.3333, 0.1111], ["Ga", 0.8333, 0.6667, 0.1111], ["Ga", 0.8333, 0.1667, 0.1111], ["N", 0.1667, 0.6667, 0.1248], ["N", 0.3333, 1.0, 0.1248], ["N", 0.1667, 0.1667, 0.1248], ["N", 0.3333, 0.5, 0.1248], ["N", 0.5, 0.8333, 0.1248], ["N", 0.5, 0.3333, 0.1248], ["N", 0.6667, 0.6667, 0.1248], ["N", 0.8333, 1.0, 0.1248], ["N", 0.6667, 0.1667, 0.1248], ["N", 0.8333, 0.5, 0.1248], ["N", 0.0, 0.8333, 0.1248], ["N", 1.0, 0.3333, 0.1248], ["Ga", 0.1667, 0.6667, 0.1666], ["Ga", 0.3333, 1.0, 0.1666], ["Ga", 0.1667, 0.1667, 0.1666], ["Ga", 0.3333, 0.5, 0.1666], ["Ga", 0.5, 0.8333, 0.1666], ["Ga", 0.5, 0.3333, 0.1666], ["Ga", 0.6667, 0.6667, 0.1666], ["Ga", 0.8333, 1.0, 0.1666], ["Ga", 0.6667, 0.1667, 0.1666], ["Ga", 0.8333, 0.5, 0.1666], ["Ga", 0.0, 0.8333, 0.1666], ["Ga", 1.0, 0.3333, 0.1666], ["N", 0.0, 0.5, 0.1803], ["N", 0.1667, 0.8333, 0.1803], ["N", 0.0, 0.0, 0.1803], ["N", 0.1667, 0.3333, 0.1803], ["N", 0.3333, 0.6667, 0.1803], ["N", 0.3333, 0.1667, 0.1803], ["N", 0.5, 0.5, 0.1803], ["N", 0.6667, 0.8333, 0.1803], ["N", 0.5, 0.0, 0.1803], ["N", 0.6667, 0.3333, 0.1803], ["N", 0.8333, 0.6667, 0.1803], ["N", 0.8333, 0.1667, 0.1803], ["Ga", 0.0, 0.5, 0.2222], ["Ga", 0.1667, 0.8333, 0.2222], ["Ga", 0.0, 0.0, 0.2222], ["Ga", 0.1667, 0.3333, 0.2222], ["Ga", 0.3333, 0.6667, 0.2222], ["Ga", 0.3333, 0.1667, 0.2222], ["Ga", 0.5, 0.5, 0.2222], ["Ga", 0.6667, 0.8333, 0.2222], ["Ga", 0.5, 0.0, 0.2222], ["Ga", 0.6667, 0.3333, 0.2222], ["Ga", 0.8333, 0.6667, 0.2222], ["Ga", 0.8333, 0.1667, 0.2222], ["N", 0.1667, 0.6667, 0.2358], ["N", 0.3333, 1.0, 0.2358], ["N", 0.1667, 0.1667, 0.2358], ["N", 0.3333, 0.5, 0.2358], ["N", 0.5, 0.8333, 0.2358], ["N", 0.5, 0.3333, 0.2358], ["N", 0.6667, 0.6667, 0.2358], ["N", 0.8333, 1.0, 0.2358], ["N", 0.6667, 0.1667, 0.2358], ["N", 0.8333, 0.5, 0.2358], ["N", 0.0, 0.8333, 0.2358], ["N", 1.0, 0.3333, 0.2358], ["H", 0.3333, 1.0, 0.2577], ["H", 0.1667, 0.1667, 0.2577], ["H", 0.3333, 0.5, 0.2577], ["H", 0.5, 0.8333, 0.2577], ["H", 0.6667, 0.6667, 0.2577], ["H", 0.6667, 0.1667, 0.2577], ["H", 0.8333, 0.5, 0.2577], ["H", 0.0, 0.8333, 0.2577], ["H", 1.0, 0.3333, 0.2577], ["O", 0.7992, 0.6663, 0.6385], ["O", 0.5212, 0.0016, 0.6397], ["O", 0.8251, 0.6323, 0.9566], ["O", 0.5684, 0.735, 0.6886], ["O", 0.6614, 0.8261, 0.9645], ["O", 0.7935, 0.8174, 0.749], ["Ga", 0.8447, 0.1809, 0.7115], ["O", 0.8618, 0.0447, 0.9104], ["O", 0.4137, 0.8968, 0.7972], ["O", 0.0219, 0.0332, 0.9607], ["Ga", 0.0033, 0.506, 0.8907], ["O", 0.4749, 0.6312, 0.8719], ["Ta", 0.8094, 0.619, 0.9161], ["O", 0.3738, 0.8059, 0.6744], ["O", 0.7617, 0.6289, 0.873], ["Ta", 0.4395, 0.8117, 0.8282], ["Ga", 0.7421, 0.4477, 0.7581], ["O", 0.9713, 0.9936, 0.6407], ["Ga", 0.3411, 0.1246, 0.8787], ["Ta", 0.6835, 0.0035, 0.8907], ["Ta", 0.841, 0.3171, 0.9408], ["O", 0.2566, 0.9293, 0.6953], ["O", 0.1711, 0.0176, 0.8987], ["O", 0.4533, 0.1932, 0.6887], ["O", 0.9342, 0.6142, 0.8136], ["O", 0.1717, 0.5508, 0.6942], ["O", 0.3701, 0.1756, 0.6406], ["O", 0.3105, 0.379, 0.6803], ["O", 0.7167, 0.3756, 0.8497], ["Ta", 0.2226, 0.7388, 0.7034], ["O", 0.6127, 0.4502, 0.9204], ["O", 0.1784, 0.8303, 0.9555], ["O", 0.9856, 0.4777, 0.6411], ["O", 0.3762, 0.3118, 0.8829], ["O", 0.643, 0.8195, 0.6393], ["O", 0.3016, 0.8457, 0.9059], ["Ta", 0.1758, 0.4069, 0.9264], ["Ga", 0.5376, 0.1396, 0.9395], ["Ga", 0.308, 0.8921, 0.767], ["O", 0.5455, 0.0285, 0.6944], ["O", 0.1632, 0.2349, 0.9179], ["O", 0.4344, 0.1079, 0.8495], ["Ga", 0.9445, 0.1217, 0.6572], ["O", 0.6669, 0.294, 0.961], ["Ta", 0.6653, 0.7154, 0.8546], ["O", 0.4739, 0.9867, 0.9621], ["O", 0.0183, 0.9848, 0.7926], ["O", 0.7922, 0.0219, 0.785], ["Ta", 0.4293, 0.346, 0.9268], ["Ta", 0.112, 0.4478, 0.8247], ["O", 0.6845, 0.3301, 0.6382], ["Ga", 0.1316, 0.842, 0.9133], ["O", 0.0358, 0.7008, 0.709], ["Ta", 0.5813, 0.8924, 0.6718], ["O", 0.8812, 0.6323, 0.7548], ["O", 0.5592, 0.5138, 0.8359], ["Ga", 0.0154, 0.5961, 0.7783], ["O", 0.6641, 0.4355, 0.7931], ["Ga", 0.6192, 0.1889, 0.8425], ["O", 0.8494, 0.1828, 0.9636], ["O", 0.8256, 0.4422, 0.9109], ["Ta", 0.372, 0.0118, 0.6634], ["Ta", 0.5441, 0.163, 0.7224], ["O", 0.6728, 0.1777, 0.8052], ["Ga", 0.3393, 0.8253, 0.9435], ["Ta", 0.1944, 0.4368, 0.6659], ["Ta", 0.7361, 0.5181, 0.8271], ["O", 0.6105, 0.4866, 0.6844], ["Ta", 0.8089, 0.1999, 0.7804], ["O", 0.2776, 0.6683, 0.8455], ["O", 0.7769, 0.298, 0.6959], ["O", 0.9443, 0.1653, 0.7422], ["O", 0.1546, 0.57, 0.7937], ["O", 0.3747, 0.4925, 0.9189], ["O", 0.7287, 0.1343, 0.8632], ["O", 0.1691, 0.3906, 0.9649], ["O", 0.1134, 0.2908, 0.6364], ["O", 0.3679, 0.236, 0.9611], ["O", 0.5094, 0.5, 0.6387], ["Ga", 0.449, 0.3409, 0.6668], ["O", 0.9933, 0.276, 0.6818], ["O", 0.2889, 0.7613, 0.7401], ["O", 0.8831, 0.4054, 0.7671], ["O", 0.7034, 0.1536, 0.7426], ["O", 0.1991, 0.5683, 0.9026], ["O", 0.2424, 0.3977, 0.8364], ["O", 0.4054, 0.0586, 0.7484], ["O", 0.6051, 0.3446, 0.7346], ["O", 0.4374, 0.1728, 0.9141], ["O", 0.821, 0.7558, 0.6922], ["O", 0.9647, 0.4702, 0.9623], ["O", 0.6769, 0.1332, 0.9188], ["O", 0.8054, 0.7405, 0.824], ["Ta", 0.9226, 0.7736, 0.7242], ["Ta", 0.0151, 0.0313, 0.9217], ["O", 0.518, 0.8221, 0.9135], ["O", 0.2282, 0.893, 0.6383], ["O", 0.0423, 0.961, 0.7328], ["O", 0.9847, 0.3381, 0.9125], ["O", 0.6803, 0.7003, 0.9162], ["Ta", 0.0088, 0.828, 0.8123], ["Ga", 0.3971, 0.4462, 0.8572], ["Ga", 0.3579, 0.7233, 0.8854], ["O", 0.0044, 0.6702, 0.8995], ["O", 0.8217, 0.173, 0.6366], ["O", 0.5048, 0.5239, 0.9621], ["O", 0.5707, 0.7612, 0.8213], ["O", 0.504, 0.9026, 0.8641], ["O", 0.2874, 0.5772, 0.6387], ["Ta", 0.5444, 0.6911, 0.9396], ["O", 0.1139, 0.8986, 0.8422], ["O", 0.9745, 0.2889, 0.8052], ["O", 0.3594, 0.6842, 0.9597], ["O", 0.7449, 0.8927, 0.8691], ["Ta", 0.8271, 0.3261, 0.6571], ["Ta", 0.6652, 0.6502, 0.6651], ["Ta", 0.9194, 0.9959, 0.7605], ["O", 0.1248, 0.8046, 0.7814], ["O", 0.0062, 0.455, 0.8544], ["O", 0.9464, 0.8361, 0.9188], ["O", 0.7768, 0.026, 0.6855]]}, "definitions": "The barrier for holes is the channel's valence edge less the insulator's, and that for electrons is the insulator's conduction edge less the channel's. By our own rule, the glass's valence edge passes over one filled level for every 20 anions, which in oxides usually puts it 0.2 to 0.7 eV under the highest, and with nitrogen can put it further. Its conduction edge passes over up to as many empty levels that are spread over fewer than ten atoms.", "run_times": ["r²SCAN and HSE06 on the channel's crystal (4 atoms): 11 s on 16 vCPUs (Intel Xeon).", "melt, quench and vibrations of the glass with PET-MAD, 6 runs (105 atoms): 2,636 to 2,889 s each on 4 vCPUs (AMD EPYC).", "r²SCAN relaxation of the glass in the DFT code, 6 runs (105 atoms): 192 to 932 s each on 16 vCPUs (AMD EPYC, Intel Xeon).", "levels of the glass in the DFT code, once with HSE06 and twice with dielectric-dependent PBE0, 6 runs (105 atoms): 303 to 545 s each on 16 vCPUs (AMD EPYC, Intel Xeon).", "melt and quench of the insulator on the channel with PET-MAD, 10 runs (289 atoms): 1,461 to 2,188 s each on 16 vCPUs (AMD EPYC).", "r²SCAN relaxation of the stack in the DFT code, 10 runs (379 atoms): 429 to 656 s each on 16 vCPUs (AMD EPYC, Intel Xeon)."]}